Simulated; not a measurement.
{"formula": "C19H18OS", "space_group": "P-1", "property": "refractive index and optical absorption", "method": {"name": "r²SCAN+rVV10 by independent particles, moved to HSE06's gap, without excitons, local fields, phonons or spin–orbit coupling", "program": "dft", "known_error": "In our tests on three crystals of molecules or rare-gas atoms the refractive index was 6 to 9% too high, partly because their relaxed cells are denser than the measured ones."}, "notes": ["Local fields, which are strong in a molecule or a molecular ion, would lower the index most along its bonds, and can halve the birefringence, though they hardly changed a carbonate's.", "The onsets rest on HSE06's gap, which is too narrow in such crystals, and leave out excitons, which lower a real edge and so take back much of that error, or reverse it. In our two tests, that gap lay 0.3 and 0.4 eV above the measured edge of absorption.", "Coordinates of k are in the reciprocal axes of the conventional cell.", "The remaining notes are on the crystal's structure and ground state.", "In a crystal of molecules, the gap in r²SCAN+rVV10 was typically 35 to 45% narrower than by G₀W₀ in our tests."], "values": {"refractive_index_at_long_wavelengths": 1.89, "electronic_permittivity": 3.58, "refractive_index_at_589_nm": 2.01, "refractive_index_at_589_nm_by_polarisation": {"at 45° from b": 1.62, "at 41° from c": 2.01, "at 43° from a": 2.32}, "birefringence_at_long_wavelengths": 0.524, "birefringence_at_589_nm": 0.704, "abbe_number": 8.2, "onset_of_direct_absorption_at_1_per_μm_eV": 3.16, "onset_above_band_gap_eV": 0.07, "onset_of_direct_absorption_at_10_per_μm_eV": 3.17, "direct_absorption_at_589_nm_per_μm": 0, "efficiency_of_an_ideal_solar_cell_0.5_μm_thick_by_direct_absorption_percent": 2.5}, "structure": {"cell": {"a": 5.493, "b": 10.176, "c": 13.783, "alpha": 109.77, "beta": 96.11, "gamma": 91.31}, "sites": [["C", "2i", 0.009, 0.1058, 0.4056], ["C", "2i", 0.0703, 0.0022, 0.6843], ["C", "2i", 0.1603, 0.3949, 0.5655], ["C", "2i", 0.1926, 0.1869, 0.3813], ["C", "2i", 0.2154, 0.1223, 0.2774], ["C", "2i", 0.2289, 0.2431, 0.7915], ["C", "2i", 0.2286, 0.7323, 0.0077], ["C", "2i", 0.2478, 0.1192, 0.7087], ["C", "2i", 0.2475, 0.5234, 0.2325], ["C", "2i", 0.2691, 0.1172, 0.1007], ["C", "2i", 0.2806, 0.7347, 0.8286], ["C", "2i", 0.3588, 0.1559, 0.2062], ["C", "2i", 0.371, 0.7714, 0.9335], ["C", "2i", 0.3934, 0.3571, 0.8107], ["C", "2i", 0.4021, 0.1529, 0.0324], ["C", "2i", 0.3959, 0.774, 0.3311], ["C", "2i", 0.4119, 0.7704, 0.7596], ["C", "2i", 0.4402, 0.1118, 0.6481], ["C", "2i", 0.4178, 0.6484, 0.2504], ["H", "2i", -0.0264, 0.4054, 0.5342], ["H", "2i", 0.0551, 0.8762, 0.5201], ["H", "2i", 0.0324, 0.7195, 0.981], ["H", "2i", 0.0806, 0.2504, 0.8386], ["H", "2i", 0.0561, 0.5491, 0.2242], ["H", "2i", 0.0921, 0.06, 0.0736], ["H", "2i", 0.1013, 0.68, 0.8007], ["H", "2i", 0.1616, 0.3224, 0.6082], ["H", "2i", 0.2394, 0.4965, 0.6182], ["H", "2i", 0.2843, 0.6336, 0.016], ["H", "2i", 0.2598, 0.8113, 0.0853], ["H", "2i", 0.2724, 0.4859, 0.2985], ["H", "2i", 0.2482, 0.7812, 0.3786], ["H", "2i", 0.2801, 0.437, 0.1633], ["H", "2i", 0.3307, 0.1199, 0.9507], ["H", "2i", 0.3322, 0.7456, 0.6796], ["H", "2i", 0.3733, 0.4536, 0.8737], ["H", "2i", 0.4624, 0.0149, 0.586], ["O", "2i", 0.0548, 0.0067, 0.2378], ["S", "2i", 0.3558, 0.3399, 0.4637]], "relaxed_in": "r²SCAN+rVV10", "starting_structure": "a measured one from the Crystallography Open Database"}, "ground_state": {"method": "r²SCAN+rVV10", "program": "dft", "energy_above_hull_meV_per_atom": 150, "magnetic_order": "none"}, "notes_on_the_results": {"notes": ["Every transition is moved up by 0.64 eV, which makes the least direct gap 3.16 eV, as in HSE06. The band gap in HSE06 is 3.10 eV, and without phonons nothing is absorbed between the two.", "The transition across r²SCAN+rVV10's least direct gap, at a point near k = (0.14, 0.5, −0.33), is allowed: its Kane energy 2|p|²/m is 1.02 eV, as a mean over polarisations.", "Some polarisation reaches 1 per μm at 3.16 eV, and at 4.02 eV all of them do, a spread of 0.85 eV. The first polarisation lies at 45° from a and the last at 37° from b, 82° apart. In between, the strongest absorption falls back to 0.00 per μm, at 3.74 eV.", "Up to 10 eV, the mean ε₂, smoothed by 0.1 eV, has peaks of 4.9 at 3.4 eV, 3.6 at 4.4 eV and 3.7 at 6.0 eV.", "Sunlight (AM1.5G) offers 1.4 mA/cm² above the band gap of 3.10 eV, of which a film 500 nm thick on a mirror, with no reflection at its front, absorbs 1.0 by direct transitions. With only the radiative loss of a perfect absorber with that gap, a film's efficiency would be 2.5%.", "The remaining notes are on the crystal's structure and ground state.", "Its volume ends 8% smaller than in the measured structure from which it began. The calculation leaves out thermal and zero-point expansion."]}, "run_times": {"this_property": ["HSE06 single point with band energies (78 atoms, 12 k-points, bands at 7 k-points): 63 s on 32 vCPUs (Intel Xeon).", "r²SCAN+rVV10 single point with independent-particle optics (78 atoms, 30 k-points, 286 bands, k·p interpolation between the k-points): 70 s on 16 vCPUs (Intel Xeon).", "r²SCAN+rVV10 single point with independent-particle optics (78 atoms, 30 k-points, 1 k-point for the optics, 107 empty bands): 50 s on 16 vCPUs (Intel Xeon).", "Together these used 66 vCPU-minutes."]}}